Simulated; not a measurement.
{"formula": "Hf3V2Ge3", "space_group": "P6_3/mcm", "property": "altermagnetism and spin splitting", "method": {"name": "r²SCAN", "program": "dft", "known_error": "Its classing of a given order agreed with a second analysis for all 137 antiferromagnets in our tests, and r²SCAN overstated the largest splitting by 40% in the one metal that we set against photoemission (Yang et al., arXiv:2405.12575)."}, "caution": "The crystal's structure or ground state is in some doubt; see the notes after the results.", "values": {"is_altermagnet": true, "largest_spin_moment_within_a_sphere_μB": 1.36, "wave_type": "g", "mean_splitting_in_the_top_1_eV_of_filled_states_eV": 0.047, "mean_splitting_in_the_bottom_1_eV_of_empty_states_eV": 0.035, "largest_splitting_in_those_filled_states_eV": 0.264, "largest_spin_polarisation_of_a_current_percent": 0, "is_clearly_below_other_sorts_of_order": null, "best_other_order_less_best_altermagnet_meV_per_magnetic_atom": 41}, "structure": {"cell": {"a": 7.718, "c": 5.236}, "sites": [["Hf", "6g", 0.2504, 0, 0.25], ["V", "4d", "1/3", "2/3", 0], ["Ge", "6g", 0.6034, 0, 0.25]], "relaxed_in": "r²SCAN", "starting_structure": "a calculated one from the Alexandria database"}, "ground_state": {"method": "r²SCAN", "program": "dft", "energy_above_hull_meV_per_atom": 6, "magnetic_order": "antiferromagnetic"}, "notes_on_the_results": {"notes": ["In the calculated order, spins are opposed in all of the V–V pairs at 2.62 Å. The real crystal's pattern can be another.", "It is an altermagnet, of g-wave type. No translation or inversion takes one spin's atoms to the other's, but a sixfold screw rotation does. So the two spins' bands are split, with a sign that changes across four surfaces through Γ. Of the orders that were searched, the best that isn't an altermagnet lies 41 meV per V higher. That compares the best order of each sort on the structure and k-points of the search's rougher runs, and so leaves out what each gains by relaxing. An order that alternates from cell to cell is no altermagnet. For each of the 3 distinct ways to double the cell, the one that is most like this order was also run, with no atom moved from this order's own relaxed structure. The lowest of those, which alternates across the (100) planes, lies 44 meV per V higher. The energy that is given for the best other order counts the lowest of the doubled cells too.", "The splittings leave out spin–orbit coupling, and are between each band and the same band of the other spin at its k-point. A mean splitting is over a mesh of 251 k-points that is skewed to keep off the planes where symmetry allows no splitting. The largest splitting found in the top 1 eV of the filled states is 0.26 eV, between −0.77 and −0.50 eV from the Fermi level, at a point near k = (0.33, 0.33, 0.23). Bands are paired in order of energy, which understates a splitting where they cross. By its symmetry, a current is unpolarised in every direction. Here k is in the reciprocal axes of the conventional cell.", "The remaining notes are on the crystal's structure and ground state.", "Only some starts reach its moments, and DFT often gives such a metal moments that the real one lacks, so this one's may not be real."]}, "run_times": {"this_property": ["r²SCAN single point with band energies (16 atoms, 490 k-points, bands at 125 k-points, spin-polarised): 47 s on 16 vCPUs (AMD EPYC).", "r²SCAN single point, 6 runs (spin-polarised): from 26 s (16 atoms, 288 k-points) to 2.8 min (32 atoms, 144 k-points) on 16 vCPUs (Intel Xeon), summing to 11 min.", "Together these used 3.1 vCPU-hours."]}}